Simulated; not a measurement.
{"formula": "NaMo2O2Cl6", "space_group": "C2/m", "property": "magnetic ground state among collinear orders", "method": {"name": "r²SCAN+U+rVV10 (U = 2.7 eV on Mo)", "program": "dft", "known_error": "On oxides and halides with a U in our tests, it told rightly whether a magnet has a net moment or is an antiferromagnet in 158 of 184, missed measured ordered moments by 0.3 μB on average, and gave an order to 10 of 11 that really have none. Its competing phases and elements may have used any of our builds. Put on one zero, their energies agreed within 0.13 meV per atom in nine of ten, but about one magnetic run in fifty ended in another state."}, "notes": ["The moments are spins alone, and a site's is that within a sphere whose radius is about 0.4 of its atom's shortest bond. That holds only a third to three quarters of a 4d or 5d ion's spin.", "The crystal's structure is within 0.1 Å of space group Immm."], "caution": "Some of these results are doubtful; see the notes after them.", "values": {"magnetic_order": "antiferromagnetic", "kind_of_order_is_decided_in_this_method": true, "net_moment_μB_per_formula_unit": 0.0, "site_moments_μB": {"Mo": [0.84, -0.84], "O": [0.2, -0.2]}, "list_of_orders": [{"order": "the ground state's order (spins opposed in none of the Mo–Mo pairs at 3.65 Å, none at 3.75 Å, none at 6.38 Å and all at 6.42 Å)", "energy_meV_per_magnetic_atom": -9.4}, {"order": "spins opposed in none of the Mo–Mo pairs at 3.65 Å, none at 3.75 Å, all at 6.38 Å and none at 6.42 Å", "energy_meV_per_magnetic_atom": -9.2}, {"order": "spins opposed in none of the Mo–Mo pairs at 3.65 Å, none at 3.75 Å, all at 6.38 Å and all at 6.42 Å", "energy_meV_per_magnetic_atom": -5.9}, {"order": "spins opposed in all of the Mo–Mo pairs at 3.65 Å, none at 3.75 Å, none at 6.38 Å and none at 6.42 Å", "energy_meV_per_magnetic_atom": -0.2}, {"order": "spins opposed in all of the Mo–Mo pairs at 3.65 Å, none at 3.75 Å, all at 6.38 Å and all at 6.42 Å", "energy_meV_per_magnetic_atom": 0}, {"order": "spins opposed in all of the Mo–Mo pairs at 3.65 Å, all at 3.75 Å, half at 6.38 Å and half at 6.42 Å (0.6 μB on Mo)", "energy_meV_per_magnetic_atom": 211}]}, "structure": {"cell": {"a": 15.716, "b": 3.751, "c": 10.499, "beta": 131.41}, "sites": [["Na", "2a", 0, 0, 0], ["Mo", "4i", 0.4988, 0, 0.6748], ["O", "4i", 0.0008, 0, 0.3297], ["Cl", "4i", 0.3578, 0, 0.6943], ["Cl", "4i", 0.358, 0, 0.3575], ["Cl", "4i", 0.3626, 0, 0.0245]], "relaxed_in": "r²SCAN+U+rVV10 (U = 2.7 eV on Mo)", "starting_structure": "a calculated one, made by putting other elements into a structure from the Materials Project or the Crystallography Open Database and relaxing it with the learned potential PET-OMat"}, "ground_state": {"method": "r²SCAN+U+rVV10", "program": "dft", "energy_above_hull_meV_per_atom": 24}, "notes_on_the_results": {"notes": ["By their coarse meshes of k-points, the list's energies can be several meV off.", "Spins are parallel out to 6.34 Å, and opposed in all of the Mo–Mo pairs at 6.42 Å and in all at 6.80 Å. The spins form (001) layers 2.8 to 5.1 Å apart, two up and two down. The pairs that O bridges at over 140° are Mo–O–Mo at 3.75 Å (177°), all parallel.", "This is the lowest state found from 18 collinear starts. The list's distances and energies, per Mo, are from rougher runs with fewer k-points, on the structure relaxed from parallel spins. With the two compared states relaxed and with the full k-points, this state lies 8.8 meV per Mo below the state that parallel spins led to. Some spins of a parallel start turned over by themselves, so there is no relaxed parallel state to compare with. The list leaves out further states, from +2.0 up.", "The electrons with a U may settle in several states, and this is the lowest that a search found in this cell.", "The ground state's Fermi level lies about 0.6 eV above a gap of about 0.4 eV, with 2 electrons between them for every 22 atoms.", "A U works against bonds between atoms of Mo or W, and favours moments in their place. In our tests the U stretched the Mo–Mo pairs of four halides 0.6 to 0.7 Å beyond their measured lengths, which r²SCAN alone missed by 0.2 to 0.3. It stretched two other crystals' by 0.2, and left several as they were. In this crystal, atoms of Mo or W have moments, and their polyhedra share edges or faces. Not all such neighbours really bond. But if these do, their moments, their couplings and the gap may be false, and a form with shorter bonds may be more stable. An oxide may also seem much more stable than it is: of 36 with such moments, the U lowered the energy above the hull in 28, and by over 100 meV per atom in 11.", "The crystal comes out as a metal with its U, which suits insulators: a U favours moments, and an order of charges or orbitals that would open a gap can be missed."]}}